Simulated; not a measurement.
{"formula": "TlCaMnCl6", "space_group": "P-3", "property": "effective masses", "method": {"name": "r²SCAN+U+rVV10 without spin–orbit coupling or phonons, as the bare bands' conductivity masses, averaged over each edge's carriers at 300 K", "program": "The DFT code and BoltzTraP2 26.3.1"}, "notes": ["A carrier's mass is the harmonic mean over directions.", "The distance to the next band is the least at one k-point, among the states within 0.1 eV of the edge.", "The moments are held in their order, which a real crystal may have lost at 300 K. Another order, even of nearly the same energy, can halve or double a heavy mass.", "These masses can depend strongly on the U, and with the same U two codes differed by a quarter in one of our tests. Real carriers in such a crystal may hop as small polarons, which are left out.", "Coordinates of k are in the reciprocal axes of the conventional cell.", "The remaining notes are on the crystal's structure and ground state.", "In our tests on five chlorides and bromides, the gap in r²SCAN with a U was up to 1.5 eV too narrow.", "r²SCAN+U+rVV10 can choose the wrong magnetic order, or give one to a crystal that really has none."], "caution": "Some of these results are doubtful; see the notes after them.", "structure": {"cell": {"a": 6.766, "c": 12.338}, "sites": [["Tl", "1a", 0, 0, 0], ["Tl", "1b", 0, 0, 0.5], ["Ca", "2d", "1/3", "2/3", 0.2265], ["Mn", "2d", "1/3", "2/3", 0.7489], ["Cl", "6g", 0.0087, 0.3783, 0.6509], ["Cl", "6g", 0.0337, 0.6888, 0.8848]], "relaxed_in": "r²SCAN+U+rVV10 (U = 1.7 eV on Mn)", "starting_structure": "a calculated one from the Alexandria database"}, "values": {"electron_mass_mₑ": 4.6, "electron_masses_by_direction_mₑ": {"in the ab plane": 4.5, "along c": 4.9}, "electron_density_of_states_mass_mₑ": 2.6, "effective_density_of_conduction_states_at_300_K_per_cm3": 1.1e+20, "conduction_bottom_at": "A", "distance_to_the_next_conduction_band_of_its_spin_eV": 3.43, "hole_mass_mₑ": 3.9, "hole_masses_by_direction_mₑ": {"in the ab plane": 3.7, "along c": 4.5}, "hole_density_of_states_mass_mₑ": 9.7, "effective_density_of_valence_states_at_300_K_per_cm3": 7.5e+20, "valence_top_at": "near k = (0, 0.34, 0.25)", "distance_to_the_next_valence_band_of_its_spin_eV": 0.11}, "ground_state": {"method": "r²SCAN+U+rVV10", "program": "dft", "energy_above_hull_meV_per_atom": 58, "magnetic_order": "antiferromagnetic"}, "notes_on_the_results": {"notes": ["The remaining notes are on the crystal's structure and ground state.", "The crystal's relaxation began in space group P-31c with 18 atoms in the primitive cell, and didn't keep that symmetry.", "Against the structure on which the magnetic orders were first compared, the lowest one's relaxation strains the crystal by up to 1.9% and shifts atoms by up to 0.29 Å."], "on_the_method": {"known_error": "We have no test on magnets or on bands as narrow as its electrons' and holes', whose masses depend strongly on the functional and the U, and whose real carriers often hop as small polarons."}}, "run_times": {"this_property": ["r²SCAN+U+rVV10 single point with band energies, 6 runs (18 atoms, 75 k-points, spin-polarised): from 30 s (bands at 1 k-point) to 5.0 min (bands at 320 k-points) on 16 vCPUs (Intel Xeon), summing to 14 min.", "BoltzTraP2, band interpolation and Boltzmann transport (18 atoms, 8 bands, 283 irreducible k-points): 4 s on 4 vCPUs (AMD EPYC).", "Together these used 3.7 vCPU-hours."]}}